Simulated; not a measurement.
{"material": "amorphous Si₅₈B₄₂ oxynitride with 36% N", "nominal_atomic_percent": {"B": 16.69, "N": 21.7, "O": 38.57, "Si": 23.04}, "how_its_cells_were_made": "The learned potential PET-MAD-S 1.6 cooled 6 melts of about 99 atoms (starting temperature 3700 to 4300 K) at 100 to 120 K/ps, with its pressure corrected to DFT's, to 45% of their starting temperature, and then to 300 K in a few ps. VASP, in r²SCAN+rVV10 without spin, then relaxed each glass's atoms and volume at 0 K. Springs kept the hot anions from pairing. So fast a quench leaves more disorder than a real glass has, and the composition may really crystallise or unmix.", "caution": "Some of these results are doubtful; see the notes after them.", "cell": "Number 4 of 6. One cell's values scatter about the glass's.", "atoms_in_the_cell": {"B": 16, "N": 22, "O": 37, "Si": 23}, "structure": {"method": "A learned potential's quench, last relaxed in r²SCAN+rVV10 by our DFT code.", "cubic_cell_side_angstrom": 10.725, "positions_angstrom": {"B": [[1.0, 8.19, 5.39], [8.56, 4.74, 6.46], [3.86, 5.19, 9.1], [2.81, 4.52, 2.67], [7.59, 9.55, 1.27], [5.34, 10.5, 0.63], [3.33, 0.91, 7.12], [0.61, 3.42, 4.03], [4.37, 9.02, 9.4], [8.93, 3.47, 3.75], [2.19, 3.8, 5.01], [3.05, 10.02, 10.24], [1.52, 7.57, 3.1], [1.05, 1.07, 7.73], [9.28, 5.39, 0.42], [5.42, 1.08, 6.41]], "N": [[0.55, 8.44, 2.41], [2.38, 1.68, 7.72], [0.87, 3.44, 5.49], [0.88, 10.4, 7.64], [9.94, 6.42, 0.82], [8.9, 9.04, 0.86], [6.58, 0.77, 5.57], [4.26, 0.29, 6.48], [1.9, 3.95, 3.6], [2.87, 9.06, 9.13], [5.45, 8.05, 9.45], [9.01, 10.33, 6.57], [3.93, 4.19, 8.28], [10.57, 1.82, 7.64], [4.04, 5.18, 3.2], [6.4, 5.6, 10.68], [0.71, 8.11, 6.84], [8.2, 5.77, 5.55], [10.2, 2.96, 3.31], [0.47, 9.48, 4.88], [4.51, 10.24, 10.18], [6.82, 10.69, 0.65]], "O": [[6.62, 6.92, 7.43], [2.6, 2.68, 10.07], [2.54, 7.1, 2.37], [8.69, 4.29, 0.03], [8.9, 1.66, 1.21], [1.54, 7.31, 4.48], [6.62, 9.52, 7.42], [2.58, 4.36, 1.33], [3.02, 1.87, 1.84], [8.25, 8.25, 9.05], [7.1, 8.86, 4.93], [6.6, 3.26, 9.38], [4.75, 7.98, 3.7], [6.96, 8.96, 2.34], [3.77, 6.15, 9.94], [9.64, 4.32, 7.06], [6.64, 2.91, 1.07], [9.19, 10.72, 9.3], [4.8, 7.28, 1.29], [10.61, 0.4, 2.66], [3.42, 3.82, 5.53], [9.2, 7.25, 3.25], [6.77, 6.63, 3.53], [5.64, 3.1, 4.34], [8.2, 2.85, 4.73], [7.26, 4.34, 7.08], [5.34, 5.49, 5.57], [0.64, 2.41, 0.97], [2.32, 10.36, 3.16], [2.27, 10.42, 0.54], [1.25, 4.01, 8.13], [5.52, 2.28, 7.14], [8.01, 1.86, 7.77], [4.65, 10.62, 1.82], [7.06, 1.27, 3.0], [0.13, 8.66, 9.51], [8.5, 4.64, 3.18]], "Si": [[5.24, 6.71, 10.56], [7.0, 4.11, 10.71], [4.66, 4.38, 4.6], [9.2, 0.8, 7.88], [0.74, 9.91, 3.25], [10.6, 9.68, 6.43], [9.33, 9.17, 9.87], [7.31, 1.46, 1.41], [2.62, 3.21, 8.54], [0.22, 3.39, 7.06], [7.35, 10.03, 6.05], [3.07, 0.26, 1.88], [9.82, 7.77, 1.78], [8.26, 6.09, 3.84], [6.8, 2.87, 7.89], [2.18, 2.86, 0.87], [10.28, 1.85, 2.01], [6.83, 1.98, 4.41], [6.67, 5.8, 6.35], [4.11, 6.85, 2.68], [6.77, 8.23, 8.4], [6.37, 8.21, 3.62], [1.3, 8.88, 8.35]]}}, "density": {"method": "The volume that VASP's r²SCAN+rVV10 gave after the learned potential's quench.", "known_error": "It was 4% from the measured density (root mean square) in 45 oxide glasses and dense films.", "g_per_cm3": 2.31}, "thermal_conductivity": {"method": "Calculated by the harmonic theory of Allen and Feldman, in r²SCAN+rVV10 without spin, by our plane-wave PAW DFT code. That relaxed the cell's atoms again at its volume, to 0.003 eV/Å, and found its force constants by perturbation theory, at 500 eV and Γ. They were interpolated to 4×4×4 wavevectors, with the long-ranged forces of the Born charges. A mode's diffusivity sums its couplings to the others by the heat flux, and we gave that sum's delta function a Gaussian's standard deviation of 1.9 meV, which is four spacings of the lower half of the modes. The modes have Bose–Einstein statistics, and the structure is frozen at every temperature. Anharmonicity, the long free paths of sound waves, any electrons' heat and a film's interfaces are left out.", "known_error": "It usually reads low, and it failed its check on films. For about 55 bulk oxide glasses at room temperature, it gave a median 0.8 of the measured value, and 0.65 to 1.1 for eight in ten. About a quarter of those were measured as diffusivities, which we multiplied by our own heat capacities. For 19 oxide and nitride films the median was 0.8 too, but that range was 0.5 to 1.6, and it predicted the changes between one laboratory's films no better than assuming none. In–Zn and In–Ga–Zn oxides read 0.45 to 0.75, and no oxide of Hf or Zr could be checked. Other temperatures are nearly unchecked, and the cold values can be much lower still, as Si₃N₄'s was at 100 K.", "at_300_k_w_per_m_k": 0.935, "along_x_y_and_z_at_300_k_w_per_m_k": [1.03, 0.843, 0.931], "by_temperature_w_per_m_k": {"100 K": 0.417, "150 K": 0.606, "200 K": 0.747, "250 K": 0.853, "300 K": 0.935, "400 K": 1.05, "500 K": 1.12, "600 K": 1.17}}, "dielectric_response": {"method": "Perturbation theory in r²SCAN+rVV10 by our DFT code, on a shifted 2×2×2 mesh, with the ions' part from the harmonic modes at Γ. One soft mode can dominate that part in a cell.", "known_error": "These weren't themselves checked against measurements. In 356 oxide cells both constants were a median 2% above those of a method in VASP, whose static constant erred by about 25% against measured oxides. That one was 1.6 to 1.8 times too high for five of nine films with much La or Zr, and only 0.4 to 0.6 of the four highest measured constants, those of Nb₂O₅, SrTa₂O₆, LaLuO₃ and a bismuth borate.", "electronic_dielectric_constant": 2.69, "static_dielectric_constant": 4.82, "mean_born_charges_e": {"B": 1.93, "N": -1.98, "O": -1.73, "Si": 3.34}}, "notes_on_the_results": {"caution": ["In this cell, as last relaxed in r²SCAN+rVV10 by our DFT code, boron has only two neighbours within 2 Å at 3 of 16 sites. The learned potential's fast quench often leaves such atoms, which a real glass needn't have. In r²SCAN+rVV10, cells with them typically have a harmonic mode at 1,800 to 2,100 cm⁻¹, which cells without them lack."]}, "run_times": ["r²SCAN+rVV10 relaxation, perturbation theory with a field and Allen–Feldman sums in our DFT code (98 atoms): 280 s on 16 vCPUs (AMD EPYC)."]}